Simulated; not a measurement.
{"formula": "K4OBr2", "space_group": "I4/mmm", "property": "Seebeck coefficient against doping and temperature", "of": {"carriers": "electrons"}, "method": {"name": "Boltzmann equation at a constant relaxation time, on HSE06's bands with spin–orbit coupling, as our own script fitted them to its levels and r²SCAN's", "program": "The DFT code and BoltzTraP2 26.3.1", "known_error": "In our only tests with gaps over 1 eV in r²SCAN, on three oxides and TiCoSb, whose gaps reach 2.2 eV, it fell short of all 14 measured coefficients, typically by a third. Our checks add no k-points between the lines that a note describes, so a value can occasionally be off by several times what they show, above all where many bands cross near an edge, as in a supercell."}, "notes": ["Each mass is that of one parabolic band with as many electrons and the same conductivity or Seebeck coefficient.", "The values without an axis are for grains of all orientations side by side.", "While one sign of carrier conducts, the coefficient depends on how the relaxation time changes with energy, and not on its length. The second set of values has scattering in proportion to the density of states, which in doped crystals missed measurements by more, nearly always falling short, and sometimes had the wrong sign.", "The highest power factor is sought among the dopings of 10¹⁷ to 10²¹ per cm³ that give the coefficient the carriers' own sign, and leave the Fermi level within 0.5 eV of the gap.", "Doping only moves the Fermi level in the static crystal's bands, which is crude at 10²¹ per cm³. Phonon drag and polarons are left out, and whether the crystal can be so doped or so heated isn't calculated.", "The remaining notes are on the crystal's structure and ground state.", "The gap in r²SCAN+rVV10 is typically 20 to 30% too narrow, by our tests."], "caution": "Some of these results are doubtful; see the notes after them.", "structure": {"cell": {"a": 5.092, "c": 16.386}, "sites": [["K", "4c", 0, 0.5, 0], ["K", "4e", 0, 0, 0.1551], ["O", "2a", 0, 0, 0], ["Br", "4e", 0, 0, 0.356]], "relaxed_in": "r²SCAN+rVV10", "starting_structure": "a measured one from the Crystallography Open Database"}, "values": {"net_doping_per_cm3": [1e+18, 1e+19, 1e+20, 1e+21], "seebeck_coefficient_microvolt_per_K": {"300 K": [-381, -193, -59, null], "600 K": [-472, -277, -110, null], "900 K": [-526, -330, -149, null]}, "seebeck_coefficient_with_scattering_by_density_of_states_microvolt_per_K": {"300 K": [-336, -152, -35, null], "600 K": [-423, -230, -72, null], "900 K": [-474, -279, -104, null]}, "seebeck_coefficient_by_axis_microvolt_per_K": {"a": {"300 K": [-382, -193, -59, null], "600 K": [-473, -278, -110, null], "900 K": [-527, -331, -151, null]}, "c": {"300 K": [-381, -192, -58, null], "600 K": [-470, -276, -107, null], "900 K": [-523, -326, -145, null]}}, "conductivity_over_relaxation_time_1e18_per_ohm_m_s": {"300 K": [0.066, 0.65, 6.1, null], "600 K": [0.064, 0.63, 6.0, null], "900 K": [0.061, 0.61, 5.8, null]}, "conductivity_over_relaxation_time_by_axis_1e18_per_ohm_m_s": {"a": {"300 K": [0.069, 0.68, 6.5, null], "600 K": [0.067, 0.66, 6.3, null], "900 K": [0.064, 0.64, 6.2, null]}, "c": {"300 K": [0.06, 0.59, 5.5, null], "600 K": [0.057, 0.57, 5.3, null], "900 K": [0.055, 0.54, 5.1, null]}}, "fermi_level_above_the_conduction_band_bottom_eV": {"300 K": [-0.05, 0.02, 0.18, null], "600 K": [-0.15, -0.03, 0.16, null], "900 K": [-0.28, -0.1, 0.14, null]}, "conductivity_mass_in_electron_masses": {"300 K": [0.43, 0.43, 0.46, null], "600 K": [0.44, 0.45, 0.47, null], "900 K": [0.46, 0.46, 0.48, null]}, "seebeck_mass_in_electron_masses": {"300 K": [0.42, 0.42, 0.43, null], "600 K": [0.42, 0.42, 0.43, null], "900 K": [0.43, 0.43, 0.44, null]}, "highest_power_factor_over_relaxation_time_1e10_W_per_m_K2_s": {"300 K": 2.7, "600 K": 7.3, "900 K": 13}, "doping_at_that_power_factor_per_cm3": {"300 K": 2e+19, "600 K": 7e+19, "900 K": 1e+20}, "seebeck_coefficient_at_that_power_factor_microvolt_per_K": {"300 K": -131, "600 K": -133, "900 K": -139}, "gap_of_these_bands_eV": 2.19}, "ground_state": {"method": "r²SCAN+rVV10", "program": "dft", "energy_above_hull_meV_per_atom": 2, "magnetic_order": "none"}, "notes_on_the_results": {"notes": ["The bands are r²SCAN's, corrected by a fit to HSE06's own levels at 55 k-points. Near the edges the fit misses a point that is left out of it by about 1 meV, on average.", "The bands have a gap of 2.19 eV, against a gap of 1.40 eV in r²SCAN with spin–orbit coupling.", "Within 0.3 eV of their bottom, the conduction bands have minima at Γ (one valley).", "The sums count the calculated bands' states within 1.2 eV of the band edges, with BoltzTraP2's limit on the Fermi function's argument (fd._FD_XMAX) set to 60. For the second set, our script finds the mean squared velocity at each energy in bins of 0.005 meV, on up to eight randomly shifted k-meshes.", "BoltzTraP2 interpolated the bands from 316 k-points that symmetry leaves distinct, and misses further points near the edges by about 1 meV. The crystal's lattice planes lie up to 8.2 Å apart, so each k-point near a band edge was put on a line of 16 across the zone, at right angles to those planes. As a check, the sums were repeated with lines of half as many, and with a Fourier series that is smoother from one line to the next, each time with other random shifts. That changes the given tables of Seebeck coefficients and conductivities by 1% or less, with a coefficient's size taken as at least 86 μV/K and at most 500.", "A null Seebeck coefficient at one doping is where the Fermi level would lie over 0.5 eV beyond the gap, which wasn't calculated."]}, "run_times": {"this_property": ["r²SCAN single point, 2 runs (7 atoms): 6 s (75 k-points) and 9 s (200 k-points) on 4 vCPUs (AMD EPYC).", "r²SCAN single point with band energies, 6 runs (7 atoms, 75 k-points): from 5 s (bands at 6 k-points) to 9 s (bands at 49 k-points) on 4 vCPUs (AMD EPYC), summing to 39 s.", "r²SCAN+SOC single point with band energies, 4 runs (7 atoms, 75 k-points): from 6 s (bands at 27 k-points) to 20 s (bands at 100 k-points) on 16 vCPUs (Intel Xeon), summing to 45 s.", "r²SCAN+SOC single point with band energies (7 atoms, 75 k-points, bands at 8 k-points): 28 s on 4 vCPUs (Intel Xeon).", "Gaussian-process model of a hybrid's correction to the bands, 3 runs: 1 to 2 s each on 4 vCPUs (AMD EPYC), summing to 5 s.", "HSE06+SOC single point with band energies, 2 runs (7 atoms, 32 k-points, light settings): 43 s (bands at 20 k-points) and 91 s (bands at 27 k-points) on 16 vCPUs (Intel Xeon).", "r²SCAN+SOC single point with band energies (7 atoms, 75 k-points, bands at 141 k-points): 46 s on 16 vCPUs (Intel Xeon).", "BoltzTraP2, band interpolation and Boltzmann transport, 3 runs (7 atoms, 4 bands): from 9 s (214 irreducible k-points) to 10 s (316 irreducible k-points) on 4 vCPUs (AMD EPYC), summing to 29 s.", "BoltzTraP2, band interpolation and search for valleys (7 atoms, 4 bands, 181 irreducible k-points): 4 s on 4 vCPUs (AMD EPYC).", "Together these used 68 vCPU-minutes."]}}